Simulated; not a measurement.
{"formula": "NpO(AsO4)", "space_group": "C2/c", "property": "Mössbauer parameters", "of": {"nucleus": "237Np"}, "method": {"name": "r²SCAN", "program": "dft", "known_error": "In our tests its isomer shifts missed 6 measured ones by 6 mm/s on average, of a range of 92."}, "notes": ["The parameters are for atoms at rest. They are calculated with harder PAW data than usual. Velocities are for the γ ray of 59.54 keV. The coupling is eQVzz, for the ground level's tabulated quadrupole moment Q of +3886 mb (Stone, IAEA, INDC(NDS)-0833, 2021).", "The isomer shift is against NpAl₂, from the density at the nucleus by a straight line that is fitted to the measured shifts of 6 sites. So few sites, of which only one is in a metal, make the known error itself unsure. The one of Np(VI) was missed by 16 mm/s when it was left out of the fit. We haven't compared this nucleus's calculated couplings with measured ones.", "Spin–orbit coupling is left out, which can move the gradients at and beside Np. In our tests it moved some heavy elements' by next to nothing, and Bi's in Bi₂Se₃ by over half.", "The gradients are those of the magnetic state, whose order, uneven filling of the orbitals or slight distortion can give a site a gradient or an asymmetry that the structure's symmetry forbids.", "The remaining notes are on the crystal's structure and ground state.", "A partly filled 5f shell has several states in r²SCAN, and a calculation can end in one that is up to 0.1 eV per atom above the lowest, with another gap and another ranking of the magnetic orders.", "The ground state's moments on neptunium are the spins alone, without the orbital moments that spin–orbit coupling brings. The real moments on neptunium, and their order, may be quite different, or they may vanish.", "r²SCAN puts the filled 5f levels of neptunium too high and the empty ones too low, so the real gap may be much wider than r²SCAN's, as it was by 1.5 to 2 eV in our tests of three dioxides.", "With spin–orbit coupling a gap in r²SCAN is usually too narrow, so it needn't be nearer the real one than the gap without.", "r²SCAN can choose the wrong magnetic order, or give one to a crystal that really has none."], "values": {"sites": {"Np": {"isomer_shift_mm_per_s": -35, "quadrupole_coupling_mm_per_s": null}}}, "structure": {"cell": {"a": 8.258, "b": 7.882, "c": 8.01, "beta": 120.48}, "sites": [["Np", "4a", 0, 0, 0], ["As", "4e", 0, 0.3877, 0.25], ["O", "4e", 0, 0.944, 0.25], ["O", "8f", -0.0123, 0.2638, 0.0708], ["O", "8f", 0.1922, 0.5105, 0.3427]], "relaxed_in": "r²SCAN", "starting_structure": "a calculated one from the Alexandria database"}, "ground_state": {"method": "r²SCAN", "program": "dft", "energy_above_hull_meV_per_atom": 0, "magnetic_order": "antiferromagnetic"}, "notes_on_the_results": {"notes": ["At Np the calculation gives a quadrupole coupling eQVzz of +50.49 mm/s, from Vzz = +25.8 at 32° to its shortest bond (to O) and η = 0.51, with Vzz in 10²¹ V/m².", "No quadrupole coupling is given as a value, since the f shell may be partly filled, and this calculation can't be relied on for which of its orbitals are filled.", "No hyperfine field is given, since at Np it usually comes mostly from the 5f electrons' orbital moment, which needs spin–orbit coupling."]}, "run_times": {"this_property": ["r²SCAN single point with electric field gradients (28 atoms, 96 k-points, spin-polarised, 800 eV cutoff): 87 s on 16 vCPUs (AMD EPYC)."]}}